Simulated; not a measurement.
{"formula": "Na2Ca(SO4)2", "space_group": "C2/c", "property": "refractive index and optical absorption", "method": {"name": "r²SCAN by independent particles, moved to HSE06's gap, without excitons, local fields, phonons or spin–orbit coupling", "program": "dft", "known_error": "In our tests on 54 crystals with direct gaps over 1.2 eV, it missed the refractive index measured below the gap by 3% on average, while Abbe numbers were about a quarter too high, and absorption near the edge was often only half the measured."}, "notes": ["The onsets share the error of HSE06's gap. In our tests on 19 crystals other than halides to which it gave over 6 eV, HSE06 missed the measured gap, mostly an edge of absorption, by 0.65 eV on average, and was usually too narrow.", "The remaining notes are on the crystal's structure and ground state.", "The gap in r²SCAN is typically 20 to 30% too narrow, by our tests."], "structure": {"cell": {"a": 10.04, "b": 8.278, "c": 8.473, "beta": 111.32}, "sites": [["Na", "8f", 0.1402, 0.0526, 0.4353], ["Ca", "4e", 0, 0.5604, 0.25], ["S", "8f", 0.1852, 0.285, 0.1891], ["O", "8f", 0.1134, 0.128, 0.1331], ["O", "8f", 0.1241, 0.4139, 0.0615], ["O", "8f", 0.1597, 0.2278, 0.7748], ["O", "8f", 0.1616, 0.3354, 0.3455]], "relaxed_in": "r²SCAN", "starting_structure": "a measured one from the Crystallography Open Database"}, "values": {"refractive_index_at_long_wavelengths": 1.57, "electronic_permittivity": 2.45, "refractive_index_at_589_nm": 1.58, "refractive_index_at_589_nm_by_polarisation": {"nearly perpendicular to the ab plane": 1.56, "at 6° from a": 1.58, "along b": 1.59}, "birefringence_at_long_wavelengths": 0.022, "birefringence_at_589_nm": 0.023, "abbe_number": 82, "onset_of_direct_absorption_at_1_per_μm_eV": 8.63, "onset_above_band_gap_eV": 1.01, "onset_of_direct_absorption_at_10_per_μm_eV": 9.19, "direct_absorption_at_589_nm_per_μm": 0, "efficiency_of_an_ideal_solar_cell_0.5_μm_thick_by_direct_absorption_percent": 0.0}, "measured": ["Measured: refractive index 1.535 (glauberite, single crystal, at 589 nm, optically anisotropic).", "Measured: size of the birefringence 0.021 (glauberite, single crystal, at 589 nm)."], "ground_state": {"method": "r²SCAN", "program": "dft", "energy_above_hull_meV_per_atom": 0, "magnetic_order": "none"}, "notes_on_the_results": {"notes": ["Every transition is moved up by 1.14 eV, which makes the least direct gap 7.75 eV, as in HSE06. The band gap in HSE06 is 7.61 eV, and without phonons nothing is absorbed between the two.", "The transition across r²SCAN's least direct gap, at Γ, is weak: its Kane energy 2|p|²/m is 0.04 eV, as a mean over polarisations. That is summed over the 3 transitions within about 0.03 eV of the lowest. The first transition at that point whose mean Kane energy is 1 eV or more lies 1.40 eV higher.", "Direct absorption that is under 1 per μm, but can still matter in a thick piece, begins at the least direct gap of 7.75 eV.", "Some polarisation reaches 1 per μm at 8.42 eV, and at 8.76 eV all of them do, a spread of 0.34 eV. The first polarisation lies at 40° from a and the last at 14° from c, 85° apart.", "Up to 15 eV, the mean ε₂, smoothed, has peaks of 2.0 at 9.7 eV, 4.2 at 11.9 eV and 2.6 at 14.3 eV."]}, "run_times": {"this_property": ["HSE06 single point with band energies (26 atoms, 18 k-points, bands at 5 k-points): 24 s on 16 vCPUs (AMD EPYC).", "r²SCAN single point with independent-particle optics, 2 runs (26 atoms, 60 k-points): 31 s (1 k-point for the optics, 65 empty bands) and 9.6 min (93 empty bands) on 4 vCPUs (AMD EPYC).", "Together these used 47 vCPU-minutes."]}}